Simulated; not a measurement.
{"formula": "Sc4Bi3Te", "space_group": "Cmmm", "property": "phonon spectrum", "method": {"name": "harmonic phonons by finite displacements in r²SCAN+rVV10", "program": "The DFT code for the forces and phonopy 4.13 for the interpolation, with our own scripts for the force constants and sums", "known_error": "In our tests on crystals that r²SCAN makes metals without moments, the entropy at 298 K was typically 2% from the measured one and at worst 13% too low (13 crystals), the highest optical frequency at Γ, without any longitudinal shift, typically 4% and at worst 14% (14), and the zone's boundary wasn't tested."}, "notes": ["The force constants are from frozen waves at 8 distinct wavevectors, on a superlattice that is at least 16 Å across.", "The electrons are smeared by 0.15 eV, which weakens any anomaly that comes from the Fermi surface.", "The sums over the modes are given whether or not the crystal survives to each temperature, and leave out anharmonicity, thermal expansion and the electrons' part.", "The k-points can move a metal's low modes far: in our tests a denser mesh raised one by half in one metal, and made a large imaginary one real in another.", "An instability that the Fermi surface causes between the calculated wavevectors could be missed, as could a weak one to a uniform strain.", "The Debye temperature is that of a Debye spectrum with the same mean frequency, and can lie far from the usual one, which rests on the sound waves.", "The dispersion's lines are in the reciprocal axes of the conventional cell, and run from Γ up to the wave that doubles the primitive cell. A point with * is interpolated, which is least sure for the lowest branches, and can make a real mode imaginary.", "Wavevectors q are in the reciprocal axes of the conventional cell. After ≡ comes the shortest equivalent one.", "The vibrations are calculated without spin–orbit coupling, which can shift them with such heavy atoms."], "structure": {"cell": {"a": 8.417, "b": 11.905, "c": 4.209}, "sites": [["Sc", "4g", 0.2523, 0, 0], ["Sc", "4j", 0, 0.2509, 0.5], ["Bi", "2c", 0.5, 0, 0.5], ["Bi", "4e", 0.25, 0.25, 0], ["Te", "2d", 0, 0, 0.5]], "relaxed_in": "r²SCAN+rVV10", "starting_structure": "a calculated one from the Alexandria database"}, "values": {"has_imaginary_modes": false, "highest_frequency_cm-1": 227, "optical_frequencies_at_gamma_cm-1": [54, 54, 54, 94, 96, 99, 103, 117, 120, 157, 159, 163, 164, 190, 196, 196, 201, 201, 201, 215, 227], "frequencies_at_zone_boundary_cm-1": {"q = (1, 0, 0) ≡ (0, 1, 0)": [40, 40, 43, 43, 51, 54, 94, 100, 103, 106, 111, 117, 154, 159, 159, 167, 189, 194, 196, 196, 198, 199, 199, 204], "q = (0, 0, 1/2)": [50, 54, 54, 55, 58, 58, 94, 101, 105, 106, 113, 117, 155, 159, 175, 184, 189, 189, 192, 194, 198, 198, 199, 204], "q = (1, 0, 1/2)": [51, 52, 52, 55, 55, 56, 94, 96, 99, 105, 117, 121, 157, 160, 163, 164, 188, 188, 194, 199, 199, 199, 216, 227], "q = (1/2, 1/2, 0)": [58, 58, 63, 64, 72, 75, 79, 80, 80, 84, 93, 96, 174, 174, 176, 182, 182, 182, 182, 183, 186, 197, 205, 206], "q = (1/2, 1/2, 1/2)": [70, 72, 74, 76, 77, 78, 80, 81, 81, 93, 98, 98, 172, 173, 179, 180, 182, 182, 183, 183, 193, 199, 205, 205]}, "dispersion_cm-1": {"(ζ, 0, 0)": {"ζ = 0": [0, 0, 0, 54, 54, 54, 94, 96, 99, 103, 117, 120, 157, 159, 163, 164, 190, 196, 196, 201, 201, 201, 215, 227], "ζ = 1/4*": [14, 29, 36, 54, 61, 63, 86, 93, 94, 94, 113, 114, 159, 165, 165, 170, 189, 190, 190, 196, 199, 200, 209, 221], "ζ = 1/2*": [29, 55, 56, 68, 69, 69, 75, 77, 84, 92, 103, 112, 162, 168, 174, 178, 181, 183, 183, 192, 196, 197, 200, 209], "ζ = 3/4*": [43, 49, 51, 52, 54, 56, 83, 97, 98, 100, 110, 111, 160, 161, 166, 168, 182, 192, 193, 194, 195, 197, 201, 202], "ζ = 1": [40, 40, 43, 43, 51, 54, 94, 100, 103, 106, 111, 117, 154, 159, 159, 167, 189, 194, 196, 196, 198, 199, 199, 204]}, "(0, ζ, 0)": {"ζ = 0": [0, 0, 0, 54, 54, 54, 94, 96, 99, 103, 117, 120, 157, 159, 163, 164, 190, 196, 196, 201, 201, 201, 215, 227], "ζ = 1/4*": [12, 12, 31, 53, 53, 63, 90, 94, 97, 103, 112, 119, 158, 163, 163, 170, 187, 196, 196, 197, 201, 201, 213, 224], "ζ = 1/2*": [23, 24, 51, 52, 60, 76, 76, 92, 94, 103, 107, 118, 156, 161, 172, 180, 181, 186, 196, 196, 200, 200, 206, 218], "ζ = 3/4*": [33, 34, 48, 48, 59, 62, 88, 94, 103, 104, 106, 117, 154, 160, 166, 173, 184, 192, 196, 196, 199, 199, 199, 210], "ζ = 1": [40, 40, 43, 43, 51, 54, 94, 100, 103, 106, 111, 117, 154, 159, 159, 167, 189, 194, 196, 196, 198, 199, 199, 204]}, "(0, 0, ζ)": {"ζ = 0": [0, 0, 0, 54, 54, 54, 94, 96, 99, 103, 117, 120, 157, 159, 163, 164, 190, 196, 196, 201, 201, 201, 215, 227], "ζ = 1/8*": [15, 29, 37, 55, 61, 63, 90, 94, 95, 99, 112, 114, 158, 165, 165, 170, 190, 190, 191, 196, 199, 200, 210, 221], "ζ = 1/4*": [31, 55, 57, 70, 73, 78, 78, 79, 92, 96, 102, 112, 163, 170, 174, 179, 182, 182, 183, 192, 197, 199, 202, 210], "ζ = 3/8*": [44, 56, 62, 62, 64, 65, 83, 98, 99, 101, 111, 112, 163, 166, 170, 179, 184, 186, 193, 194, 194, 198, 201, 202], "ζ = 1/2": [50, 54, 54, 55, 58, 58, 94, 101, 105, 106, 113, 117, 155, 159, 175, 184, 189, 189, 192, 194, 198, 198, 199, 204]}}, "density_of_states": {"bin_width_cm-1": 20, "percent_of_modes": [0, 2, 12, 13, 13, 10, 0, 2, 13, 26, 8, 0]}, "mean_frequency_cm-1": 132, "mean_frequency_by_element_cm-1": {"Sc": 171, "Bi": 88, "Te": 106}, "debye_temperature_of_the_mean_frequency_K": 253, "widest_gap_cm-1": 29, "branch_groups": [{"branches": 12, "range_cm-1": [0, 121], "kinetic_energy_percent": {"Bi": 66, "Te": 21, "Sc": 13}}, {"branches": 12, "range_cm-1": [150, 227], "kinetic_energy_percent": {"Sc": 87}}], "zero_point_energy_meV_per_atom": 24.5, "vibrational_free_energy_meV_per_atom": {"50 K": 24, "100 K": 18, "200 K": -7, "298 K": -43, "600 K": -196, "1000 K": -460}, "vibrational_entropy_J_per_K_mol_atoms": {"50 K": 5.9, "100 K": 15.8, "200 K": 30.3, "298 K": 39.7, "600 K": 56.8, "1000 K": 69.4}, "isochoric_heat_capacity_J_per_K_mol_atoms": {"50 K": 10.1, "100 K": 18.3, "200 K": 22.9, "298 K": 24.0, "600 K": 24.7, "1000 K": 24.9}, "isochoric_specific_heat_at_298_K_J_per_g_K": 0.205, "mean_on_site_force_constant_N_per_m": {"Sc": 82, "Bi": 118, "Te": 96}, "rms_displacement_along_one_axis_at_298_K_Å": {"Sc": 0.104, "Bi": 0.09, "Te": 0.091}, "rms_displacement_along_one_axis_at_0_K_Å": {"Sc": 0.051, "Bi": 0.033, "Te": 0.038}, "rms_displacement_by_axis_at_298_K_Å": {"Sc": {"a": 0.103, "b": 0.104, "c": 0.103}, "Bi": {"a": 0.09, "b": 0.091, "c": 0.089}, "Te": {"a": 0.091, "b": 0.091, "c": 0.091}}}, "ground_state": {"method": "r²SCAN+rVV10", "program": "dft", "energy_above_hull_meV_per_atom": 13, "magnetic_order": "none"}, "notes_on_the_results": {"notes": ["The zone's boundary is listed only where a wave doubles the cell. The softest mode there has 83% of its kinetic energy on Bi and 17% on Sc, and moves the atoms mostly along a."]}, "run_times": {"this_property": ["r²SCAN+rVV10 single point, 55 runs: from 17 s (8 atoms, 432 k-points) to 9.3 min (32 atoms, 108 k-points) on 16 vCPUs, summing to 2.1 h.", "phonopy, phonon spectrum and thermal properties from given force constants (8 atoms): 1 s on 4 vCPUs (AMD EPYC).", "phonopy, phonon density of states from given force constants (8 atoms): 1 s on 4 vCPUs (AMD EPYC).", "phonopy, phonon dispersion from given force constants (8 atoms): 1 s on 4 vCPUs (AMD EPYC).", "Together these used 34 vCPU-hours."]}}